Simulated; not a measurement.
{"formula": "Mg2NbN3", "space_group": "C2/c", "property": "lattice thermal conductivity", "of": {"temperature_K": 600}, "method": {"name": "the phonons' Boltzmann equation with three-phonon, four-phonon and isotope scattering, and wave-like tunnelling between branches, on forces from r²SCAN", "program": "The DFT code, phono3py 4.13 and FourPhonon 1.3, with our own scripts for the force constants", "known_error": "In our test of r²SCAN near 300 K on 44 crystals that are bonded in three dimensions, it lay typically 13% above single crystals' measured values and 50% above polycrystals', and one in ten was off by a factor of 2."}, "notes": ["The crystal is taken as perfectly ordered, and any mixing of its elements on one kind of site, as in a solid solution, would usually lower the conductivity, and greatly if their masses differ widely.", "The conductivity is a mean over directions, for the perfect lattice as it is at 0 K, whether or not that survives to this temperature.", "The force constants were fitted to the forces in 118 randomly displaced supercells, with Born charges found by perturbation theory with r²SCAN.", "The strongest bonds set the cubic forces' share, which says little of a loosely held atom.", "The carriers' medians are weighted by the heat that each mode carries, and that of the free path needn't be the product of the other two. These medians follow whichever modes still carry the heat, so more scattering can raise them.", "The carriers' speed along a direction is only its part that way, and the figures that name no direction are of the mean.", "Branches are counted from the lowest at each wavevector.", "The phonons' mesh has 810 wavevectors, and a listed mode's share of the heat is that of all its equivalent wavevectors together. The modes nearest Γ also stand for the longer waves that the mesh misses, so their shares, and those of the lowest frequencies, depend on the mesh.", "Tunnelling between branches is in the conductivity, and is left out of the shares of the heat and of the medians.", "An element's sites are numbered in the order in which the structure lists them.", "Wavevectors q are in the reciprocal axes of the conventional cell.", "The remaining notes are on the crystal's structure and ground state.", "The gap in r²SCAN is typically 20 to 30% too narrow, by our tests."], "structure": {"cell": {"a": 9.485, "b": 6.153, "c": 5.7, "beta": 117.83}, "sites": [["Mg", "8f", 0.1649, 0.0806, 0.0772], ["Nb", "4e", 0, 0.4106, 0.25], ["N", "4e", 0, 0.0995, 0.25], ["N", "8f", 0.1563, 0.4303, 0.0736]], "relaxed_in": "r²SCAN", "starting_structure": "a calculated one from the Materials Project"}, "values": {"conductivity_W_per_m_K": 9.0, "conductivity_by_axis_W_per_m_K": {"a": 12, "b": 6.4, "c": 12}, "principal_conductivities_W_per_m_K": [6.4, 6.5, 14], "isotopically_pure_conductivity_W_per_m_K": 9.1, "conductivity_in_100_nm_grains_W_per_m_K": 6.0, "conductivity_by_axis_within_one_100_nm_grain_W_per_m_K": {"a": 7.6, "b": 4.2, "c": 8.3}, "frequency_below_which_heat_is_carried_in_100_nm_grains_cm-1": {"50%": 111, "90%": 320}, "percent_of_heat_by_the_lowest_three_branches_in_100_nm_grains": 71, "lattice_thermal_diffusivity_mm2_per_s": 2.9, "isochoric_heat_capacity_MJ_per_m3_K": 3.08, "heat_carriers": {"median_free_path_nm": 42, "median_speed_km_per_s": 4.3, "median_lifetime_ps": 8.9, "percent_of_heat_capacity_that_carries_half_the_heat": 0.65}, "heat_carriers_along_the_best_direction": {"median_speed_km_per_s": 4.0, "median_lifetime_ps": 9.2, "percent_of_heat_capacity_that_carries_half_the_heat": 0.39}, "heat_carriers_along_the_worst_direction": {"median_speed_km_per_s": 3.0, "median_lifetime_ps": 7.9, "percent_of_heat_capacity_that_carries_half_the_heat": 0.28}, "frequency_below_which_heat_is_carried_cm-1": {"50%": 83, "90%": 252}, "percent_of_heat_by_frequency_cm-1": {"0 to 50": 24, "50 to 100": 35, "100 to 150": 21, "150 to 200": 4, "200 to 250": 6, "250 to 300": 3, "300 to 350": 2, "350 to 400": 1, "over 400": 4}, "percent_of_heat_by_branch": {"1": 31, "2": 32, "3": 19, "4": 2, "5": 1, "6": 2, "7 to 36": 13}, "modes_that_carry_the_most_heat": [{"branch": 2, "at": "q = (1/5, 1/9, −1/9)", "equivalent_wavevectors": 4, "frequency_cm-1": 50, "speed_km_per_s": 5.3, "lifetime_ps": 41, "percent_of_heat": 3.0}, {"branch": 1, "at": "q = (1/5, 1/9, 0)", "equivalent_wavevectors": 4, "frequency_cm-1": 38, "speed_km_per_s": 4.7, "lifetime_ps": 52, "percent_of_heat": 3.0}, {"branch": 2, "at": "q = (1/5, 0, 0)", "equivalent_wavevectors": 2, "frequency_cm-1": 34, "speed_km_per_s": 4.8, "lifetime_ps": 70, "percent_of_heat": 2.6}, {"branch": 3, "at": "q = (0, 0, 1/9)", "equivalent_wavevectors": 2, "frequency_cm-1": 62, "speed_km_per_s": 8.8, "lifetime_ps": 20, "percent_of_heat": 2.5}, {"branch": 2, "at": "q = (0, 1/9, 0)", "equivalent_wavevectors": 2, "frequency_cm-1": 32, "speed_km_per_s": 5.2, "lifetime_ps": 65, "percent_of_heat": 2.3}, {"branch": 1, "at": "q = (0, 0, 1/9)", "equivalent_wavevectors": 2, "frequency_cm-1": 28, "speed_km_per_s": 4.3, "lifetime_ps": 76, "percent_of_heat": 2.2}, {"branch": 1, "at": "q = (0, 1/9, 0)", "equivalent_wavevectors": 2, "frequency_cm-1": 20, "speed_km_per_s": 3.3, "lifetime_ps": 150, "percent_of_heat": 2.2}, {"branch": 1, "at": "q = (0, 1/9, 1/9)", "equivalent_wavevectors": 4, "frequency_cm-1": 31, "speed_km_per_s": 3.9, "lifetime_ps": 54, "percent_of_heat": 2.1}], "heat_capacity_weighted_anharmonic_linewidth_percent_of_frequency": 3.1, "cubic_forces_at_classical_thermal_displacements_percent_of_harmonic": 18, "four_phonon_percent_of_heat_carrying_phonons_scattering": 8, "tunnelling_percent_of_conductivity": 8}, "ground_state": {"method": "r²SCAN", "program": "dft", "energy_above_hull_meV_per_atom": 0, "magnetic_order": "none"}, "notes_on_the_results": {"notes": ["The direction of the lowest principal value lies along b.", "The conductivity would be 9% higher without four-phonon scattering, and unchanged in the relaxation-time approximation.", "Our own correction for the longest sound waves, which phono3py's mesh samples poorly, gives 13% of the conductivity.", "The grains' walls are taken to scatter every phonon. The conductivity in grains includes 0.72 W/(m K) of tunnelling, which was calculated again with the walls' scattering added to the modes' widths. The values by axis within one grain include tunnelling.", "Tunnelling isn't calculated again for the mean values without four-phonon scattering and with one isotope of each element, but is held at 0.71 W/(m K).", "By the fitted force constants, the lowest optical mode at Γ is 140 cm⁻¹, with 42% of its kinetic energy on Nb, 35% on Mg and 23% on N (15% on N2); and the lowest mode of the waves that double the cell, at the zone-boundary point q = (1, 0, 0), is 95 cm⁻¹, with 71% of its kinetic energy on Nb, 19% on Mg and 11% on N. A mode can be low because its atoms are heavy, so these shares needn't show which atom is held most loosely.", "A separate calculation of its harmonic spectrum, by frozen waves, found no imaginary mode at its own wavevectors."]}, "run_times": {"this_property": ["Drawing of randomly displaced supercells: 2 s on 4 vCPUs (AMD EPYC).", "r²SCAN single point, 70 runs: from 8 s (60 atoms, 2×2×2 k-mesh) to 17 s (36 atoms, 36 k-points) on 16 vCPUs (AMD EPYC), summing to 12 min.", "r²SCAN single point, 52 runs: from 15 s (36 atoms, 12 k-points) to 24 s (48 atoms, 9 k-points) on 4 vCPUs (AMD EPYC), summing to 17 min.", "r²SCAN DFPT permittivity and Born charges with their ground state (12 atoms, 105 k-points, further k-points of its own for the field's response): 18 s on 4 vCPUs (Intel Xeon 6975P-C).", "phono3py and FourPhonon, phonon Boltzmann transport with three-phonon scattering and randomly sampled four-phonon processes, after a fit of force constants to given forces (12 atoms, 810 three-phonon q-points): 6.7 min on 16 vCPUs (Intel Xeon).", "Together these used 6.1 vCPU-hours."]}}